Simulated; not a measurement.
{"formula": "CsK2PuI6", "space_group": "R3", "property": "effective masses", "method": {"name": "r²SCAN+rVV10 without spin–orbit coupling or phonons, as the bare bands' conductivity masses, averaged over each edge's carriers at 300 K", "program": "The DFT code and BoltzTraP2 26.3.1"}, "notes": ["A carrier's mass is the harmonic mean over directions.", "The distance to the next band is the least at one k-point, among the states within 0.1 eV of the edge.", "The masses are averaged over magnetic domains.", "A density-of-states mass is that of one band with both spins which would hold as many carriers.", "The moments are held in their order, which a real crystal may have lost at 300 K. Another order, even of nearly the same energy, can halve or double a heavy mass.", "Values are capped at 50 mₑ. A heavier mass is only rough, and the interpolation's noise can make it far too light.", "In reality an actinide's 5f bands are much changed by spin–orbit coupling and by correlation, which are left out, so the figures for any edge that is made of them are only a rough guide.", "Coordinates of k are in the reciprocal axes of the conventional cell.", "The remaining notes are on the crystal's structure and ground state.", "A partly filled 5f shell has several states in r²SCAN, and a calculation can end in one that is up to 0.1 eV per atom above the lowest, with another gap and another ranking of the magnetic orders.", "r²SCAN puts the filled 5f levels of plutonium too high and the empty ones too low, so the real gap may be much wider than r²SCAN's, as it was by 1.5 to 2 eV in our tests of three dioxides.", "With spin–orbit coupling a gap in r²SCAN+rVV10 is usually too narrow, so it needn't be nearer the real one than the gap without.", "r²SCAN+rVV10 can choose the wrong magnetic order, or give one to a crystal that really has none."], "caution": "Some of these results are doubtful; see the notes after them.", "structure": {"cell": {"a": 8.685, "c": 22.806}, "sites": [["Cs", "3a", 0, 0, 0], ["K", "3a", 0, 0, 0.1985], ["K", "3a", 0, 0, 0.7246], ["Pu", "3a", 0, 0, 0.5253], ["I", "9b", 0.0508, 0.3605, 0.114], ["I", "9b", 0.0829, 0.7165, 0.2779]], "relaxed_in": "r²SCAN+rVV10", "starting_structure": "a calculated one from the Alexandria database"}, "values": {"electron_mass_mₑ": "over 50", "electron_masses_by_direction_mₑ": {"in the ab plane": "over 50", "along c": "over 50"}, "electron_density_of_states_mass_mₑ": 17, "effective_density_of_conduction_states_at_300_K_per_cm3": 1.8e+21, "conduction_bottom_at": "zone-boundary point k = (0, 0.5, 1)", "distance_to_the_next_conduction_band_of_its_spin_eV": 0.0, "distance_to_the_conduction_bottom_of_the_other_spin_eV": 1.71, "hole_mass_mₑ": "over 50", "hole_masses_by_direction_mₑ": {"in the ab plane": "over 50", "along c": "over 50"}, "hole_density_of_states_mass_mₑ": 17, "effective_density_of_valence_states_at_300_K_per_cm3": 1.8e+21, "valence_top_at": "zone-boundary point k = (0.5, 0, 0.5)", "distance_to_the_next_valence_band_of_its_spin_eV": 0.18, "distance_to_the_valence_top_of_the_other_spin_eV": 1.03}, "ground_state": {"method": "r²SCAN+rVV10", "program": "dft", "energy_above_hull_meV_per_atom": 60, "magnetic_order": "ferromagnetic", "kind_of_order_is_decided_in_this_method": false}, "notes_on_the_results": {"notes": ["The conduction band comes within 0.02 eV of its bottom at the zone-boundary point k = (0.5, 0, 0.5) too.", "Electrons, whose edge lies at the zone-boundary point k = (0, 0.5, 1): 110 mₑ in the ab plane and 98 along c, with a harmonic mean of 110. Their band comes within 0.02 eV of that edge at the zone-boundary point k = (0.5, 0, 0.5), where the gap counts as direct. Their density-of-states mass, that of one band with both spins which would hold as many carriers as all their valleys do, is 17.0 mₑ. At the edge's own wavevector, the next band of its spin lies 0.04 eV higher. Among the states within 0.1 eV of the edge, that vertical distance falls to zero. The other spin's edge lies about 1.71 eV higher.", "The valence band comes within 0.02 eV of its top at the zone-boundary point k = (0.5, 0, 0.5) too.", "Holes, whose edge lies at the zone-boundary point k = (0.5, 0, 0.5): 9000 mₑ in the ab plane and 8600 along c, with a harmonic mean of 8900. Their band comes within 0.02 eV of that edge at the zone-boundary point k = (0.5, 0, 0.5), where the gap counts as direct. Their density-of-states mass, that of one band with both spins which would hold as many carriers as all their valleys do, is 17.4 mₑ. At the edge's own wavevector, the next band of its spin lies 0.18 eV lower. Among the states within 0.1 eV of the edge, that vertical distance is no smaller. The other spin's edge lies about 1.03 eV lower.", "HSE06 puts the valence top at Γ, so the holes' masses may differ from these.", "The gap of these bands, 1.04 eV, is well under HSE06's, 2.98, so their edges may be other states than the real ones, or have other shapes.", "The remaining notes are on the crystal's structure and ground state.", "The ground state's moments on plutonium are the spins alone, without the orbital moments that spin–orbit coupling brings. The real moments on plutonium, and their order, may be quite different, or they may vanish.", "The magnetic order is undecided, since the lowest states are too close to rank with confidence.", "A distortion to a lower symmetry shifts atoms by up to 0.05 Å, which is averaged out in the structure that is given."], "on_the_method": {"known_error": "We have no test on magnets or on bands as narrow as its electrons' and holes', whose masses depend strongly on the functional, and whose real carriers often hop as small polarons."}}, "run_times": {"this_property": ["r²SCAN+rVV10 single point with band energies, 5 runs (10 atoms, 100 k-points, spin-polarised): from 5.6 min (bands at 1 k-point) to 24 min (bands at 320 k-points) on 16 vCPUs, summing to 80 min.", "BoltzTraP2, band interpolation and Boltzmann transport (10 atoms, 6 bands, 63 irreducible k-points): 3 s on 4 vCPUs (AMD EPYC).", "Together these used 21 vCPU-hours."]}}